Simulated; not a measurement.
{"formula": "Ba2Sb", "space_group": "I4/mmm", "property": "surface energy and work function", "of": {"face": "(0 0 1)", "termination": "Ba, with Sb at 0.88 Å beneath it as cut"}, "method": {"name": "r²SCAN+rVV10 on a slab", "program": "dft", "known_error": "In our r²SCAN tests, work functions were 0.2 eV too low on average and up to 0.7 (37 faces of 16 crystals), and five elements' mean surface energies within 21% of measurement; compounds' are untested."}, "notes": ["Those differ slightly, which adds to the error of any difference between the runs, and can by itself fail a check.", "The surface stress is rough: in our test on one face of a metal, it went from 0.8 to 1.9 N/m with the mesh and the thickness.", "The cut breaks 14.8 Ba–Ba (4.52 Å) and 7.4 Ba–Sb (3.52 Å) bonds per nm², for the two new faces together.", "The slab is bare and stoichiometric. A learned potential (PET-OMat) chose its cut and starting positions, from which r²SCAN+rVV10 relaxed it. A reconstruction may have been missed, and no other thickness was tried.", "The values leave out spin–orbit coupling."], "caution": "The crystal's structure or ground state is in some doubt; see the notes after the results.", "values": {"surface_energy_J_per_m2": 0.45, "work_function_eV": 1.64, "tensile_surface_stress_averaged_over_directions_N_per_m": 0.7, "outer_atoms_move_out_from_slab_middle_A": {"Ba": -0.06}}, "structure": {"cell": {"a": 5.195, "c": 18.937}, "sites": [["Ba", "4c", 0, 0.5, 0], ["Ba", "4e", 0, 0, 0.1803], ["Sb", "4e", 0, 0, 0.3661]], "relaxed_in": "r²SCAN+rVV10", "starting_structure": "a calculated one from the Materials Project", "slab": {"atoms": 12, "thickness_A": 18.9, "surface_cell": {"a": 5.19, "b": 5.19, "gamma": 90.0}}}, "ground_state": {"method": "r²SCAN+rVV10", "program": "dft", "energy_above_hull_meV_per_atom": 22, "magnetic_order": "none", "kind_of_order_is_decided_in_this_method": false}, "notes_on_the_results": {"notes": ["The remaining notes are on the crystal's structure and ground state.", "The magnetic order is undecided, since the lowest states are too close to rank with confidence."]}, "run_times": {"this_property": ["The learned potential PET-OMat, first guess at the structure, which DFT may not use (6 atoms): 13 s on 4 vCPUs (Intel Xeon).", "The learned potential PET-OMat, screening and relaxations of candidate slabs, 3 runs (at most 112 atoms): from 15 s (1 face) to 2.1 min (12 faces) on 16 vCPUs (Intel Xeon), summing to 2.8 min.", "r²SCAN+rVV10 relaxation in a fixed cell, 3 runs (cell with vacuum): from 12 s (12 atoms, 49 k-points, 4 steps) to 2.7 min (36 atoms, 14 k-points, 10 steps) on 16 vCPUs (AMD EPYC), summing to 4.1 min.", "r²SCAN+rVV10 single point, 7 runs: from 13 s (12 atoms, 121 k-points, cell with vacuum) to 1.9 min (24 atoms, 64 k-points, cell with vacuum) on 16 vCPUs (AMD EPYC), summing to 4.8 min.", "r²SCAN+rVV10 relaxation in a fixed cell (18 atoms, 28 k-points, cell with vacuum, 6 steps): 7.7 min on 16 vCPUs (AMD EPYC).", "r²SCAN+rVV10 single point (18 atoms, 66 k-points, cell with vacuum): 2.5 min on 16 vCPUs (AMD EPYC).", "Together these used 5.9 vCPU-hours.", "These runs were for 4 cuts of its faces together."]}}